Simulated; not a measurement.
{"formula": "BaIn2O4", "space_group": "P2_1/c", "property": "an insulator's quasiparticle gap, as photoemission measures it", "method": {"name": "G₀W₀, starting from the crystal as relaxed in r²SCAN", "program": "dft", "settings": {"start": "PBE"}, "as_run": ["G₀W₀ from PBE, by the DFT code, on the structure that r²SCAN relaxed in the DFT code, with the screening's full dependence on frequency and without spin–orbit coupling or phonons."], "by_quantity": ["band gap, least direct gap: G₀W₀ from PBE"], "in_general": "One step of many-body perturbation theory corrects a starting functional's band edges for screened exchange and correlation. Excitons, phonons and spin–orbit coupling, which usually lower absorption edges, are left out. Started from r²SCAN it averaged 0.1 eV above 24 simple solids' measured gaps, and started from HSE06 0.3, scattering by 0.2. From r²SCAN, shallow filled d levels left gaps too narrow, by 1.4 eV in CuCl and 0.5 in ZnO, probably partly because our basis is incomplete. The DFT code calculates the quasiparticle levels. Our own scripts extrapolate them in plane waves and k-points, interpolate the corrections onto the crystal's denser bands, and for heavy atoms may estimate spin–orbit coupling from its effect in r²SCAN.", "caveats": ["One step of GW depends on its start. From PBE it usually leaves gaps too narrow, most with shallow filled d levels, or where it more than doubles PBE's gap."]}, "notes": ["G₀W₀ from PBE, by the DFT code, on the structure that r²SCAN relaxed in the DFT code, with the screening's full dependence on frequency and without spin–orbit coupling or phonons."], "caution": "Some of these results are doubtful; see the notes after them.", "structure": {"cell": {"a": 10.424, "b": 5.847, "c": 14.478, "beta": 110.06}, "sites": [["Ba", "4e", 0.0799, 0.2438, 0.4384], ["Ba", "4e", 0.2461, 0.7436, 0.3092], ["In", "4e", 0.0821, 0.2433, 0.1864], ["In", "4e", 0.2729, 0.7496, 0.5701], ["In", "4e", 0.3784, 0.2457, 0.6929], ["In", "4e", 0.4445, 0.2462, 0.4462], ["O", "4e", 0.0089, 0.0175, 0.2677], ["O", "4e", 0.0914, 0.6948, 0.4463], ["O", "4e", 0.1881, 0.0419, 0.6149], ["O", "4e", 0.2155, 0.5069, 0.6543], ["O", "4e", 0.2833, 0.2025, 0.8168], ["O", "4e", 0.367, 0.5755, 0.9803], ["O", "4e", 0.419, 0.0523, 0.065], ["O", "4e", 0.4614, 0.5958, 0.1917]], "relaxed_in": "r²SCAN", "starting_structure": "a calculated one from the Materials Project"}, "values": {"band_gap_by_G₀W₀_from_PBE_in_eV": 2.8, "least_direct_gap_by_G₀W₀_from_PBE_in_eV": 2.8, "excess_of_the_least_direct_gap_over_the_band_gap_by_G₀W₀_from_PBE_in_eV": 0}, "notes_on_the_results": {"notes": ["Band gap by G₀W₀: 2.80 eV, direct, at Γ. Other k-points, in another valley or along a flat band, lie so near an edge in energy that whether the gap is direct is too close to tell. Taken at face value, the valence band is about as high at the zone-boundary point k = (0.5, 0, 0) as at Γ. Here k is in the reciprocal axes of the conventional cell.", "In PBE, G₀W₀'s two edge states lie 1.38 eV apart. With bare exact exchange in place of PBE's exchange and correlation they would lie 9.8 eV apart, so screening takes back 7.0 eV. The quasiparticles' weights Z are 0.75 at the top and 0.81 at the bottom.", "Convergence: 9 k-points, with the screening and the empty bands cut off at 100 eV, give an unconverged 2.43 eV. Extrapolating the mesh, from 4 and 9 points, changes that by +0.02 eV. Extrapolating the basis, by runs with harder PAW files and cutoffs of up to 260 eV on a coarser mesh, and by a remainder that is fitted to higher cutoffs in small cells, changes it by +0.35 eV. The numerical error is about ±0.07 eV, mostly from the basis.", "Spin–orbit coupling changes r²SCAN's gap by under 0.02 eV."], "on_the_method": {"caveats": ["The numerical error is about ±0.07 eV, mostly from the basis."], "uncertainty_of_the_calculation": {"band gap": "0.07 eV"}}}, "run_times": {"this_calculation": ["G₀W₀@PBE quasiparticle energies with their ground state, 3 runs (56 atoms): from 13 min (4 k-points, 2,122 bands, 100 eV screening cutoff) to 31 min (2 k-points, 2,329 bands, 105 eV screening cutoff) on 16 vCPUs, summing to 58 min.", "G₀W₀@PBE quasiparticle energies with their ground state, 3 runs (56 atoms): from 21 min (9 k-points, 2,122 bands, 100 eV screening cutoff) to 95 min (2 k-points, 8,194 bands, 260 eV screening cutoff) on 60 vCPUs (AMD EPYC), summing to 2.4 h.", "r²SCAN single point with band energies (56 atoms, 12 k-points, bands at 4 k-points): 11 s on 16 vCPUs (AMD EPYC).", "r²SCAN+SOC single point with band energies (56 atoms, 12 k-points, with a search for the band edges over many further k-points): 1.9 min on 16 vCPUs (Intel Xeon).", "Together these used 158 vCPU-hours."]}}